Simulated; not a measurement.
{"formula": "CaCr4S8", "space_group": "R-3m", "property": "Bader charges", "method": {"name": "r²SCAN, with Bader's analysis of the density", "program": "our DFT code", "known_error": "In our tests on over 100 crystals, our DFT code's and VASP's mean charges of an element differed by 0.01 e in the median, and by about 0.3 e at most, in perchlorates, where our DFT code's match a calculation with all the electrons."}, "notes": ["Sites are numbered by element in the order of the structure's list, and are given only where an element's atoms differ by 0.05 e or more.", "A Bader charge is not an oxidation state: in a salt it's usually smaller, and in an alloy it also counts how the atoms share the space.", "Our own script averages the atoms' charges, and gives any maximum of the density on a bond between two like atoms of a non-metal or metalloid to those atoms.", "Electrons between the atoms, as in an electride, count as an atom's unless the density has a maximum there.", "The remaining notes are on the crystal's structure and ground state.", "Without a U, r²SCAN can turn an insulating sulfide or selenide with moments into a metal, as r²SCAN did GaV₄S₈ in our tests, though most such metals had no gap in HSE06 either.", "r²SCAN can give a metal moments that are too large, or that the real one lacks, and can choose the wrong order."], "caution": "The crystal's structure or ground state is in some doubt; see the notes after the results.", "structure": {"cell": {"a": 6.843, "c": 19.847}, "sites": [["Ca", "3a", 0, 0, 0], ["Cr", "3b", 0, 0, 0.5], ["Cr", "9d", 0.5, 0, 0.5], ["S", "6c", 0, 0, 0.2338], ["S", "18h", 0.1652, 0.8348, 0.5677]], "relaxed_in": "r²SCAN", "starting_structure": "a calculated one from the Materials Project"}, "values": {"mean_charges_e": {"Ca": 1.56, "Cr": 1.4, "S": -0.9}, "charges_of_unlike_sites_e": {"S1": -0.77, "S2": -0.94}, "mean_basin_volumes_Å3": {"Ca": 13.9, "Cr": 9.3, "S": 27.0}}, "ground_state": {"method": "r²SCAN", "program": "our DFT code", "energy_above_hull_meV_per_atom": 61, "magnetic_order": "ferromagnetic"}, "notes_on_the_results": {"notes": ["The remaining notes are on the crystal's structure and ground state.", "Learned potentials relaxed some other structures of this formula and put them higher, and DFT didn't calculate them, so one may still be lower."]}, "run_times": {"this_property": ["Our DFT code, r²SCAN single point with Bader charges (13 atoms, 8×8×8 k-mesh, spin-polarised): 35 s on 16 vCPUs (AMD EPYC)."]}}